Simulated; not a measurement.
{"formula": "Na2GeP2", "space_group": "Ibam", "property": "relaxed structure and formation energy", "method": {"name": "r²SCAN", "program": "dft", "known_error": "On compounds other than oxides and halides in our tests, it missed measured formation enthalpies by 0.06 eV per atom and volumes by 1.6% on average. Its competing phases and elements may have used any of our builds. Put on one zero, their energies agreed within 0.13 meV per atom in nine of ten, but about one magnetic run in fifty ended in another state."}, "notes": ["A learned potential took the relaxation's first steps, and DFT finished it. No distortion of lower symmetry was looked for, except any that an order of spins or orbitals brings, so the crystal may be unstable against one.", "The hull is built from a list of measured and predicted phases of these elements, in the same method. Most of those were relaxed by a learned potential and then loosely by DFT, which in a few left the potential's cell as it was.", "The formation energy is relative to bcc Na, diamond Ge and black P (measured enthalpies usually start from red P or else from white P, which lies higher).", "Our list of phases has no other structure of this formula, so none was compared."], "values": {"formation_energy_eV_per_atom": -0.392, "energy_above_hull_meV_per_atom": 33, "cohesive_energy_eV_per_atom": 2.95, "band_gap_eV": 0.93, "gap_is_direct": false, "least_direct_gap_eV": 1.18, "density_g_per_cm3": 2.6, "volume_Å3_per_atom": 23.1, "magnetic_order": "none", "dimensions_of_bonding": 3, "is_polar": false, "nearest_neighbours_Å": {"Ge–P": 2.34, "Na–P": 2.86}, "neighbours": {"Na": "5 P at 2.86 to 3.33 Å and 2 Ge at 3.24 Å [1 more P at 3.66 Å]", "Ge": "4 P at 2.34 Å [GeP₄ tetrahedron, angles 96 to 119°]", "P": "2 Ge at 2.34 Å (84° apart) and 5 Na at 2.86 to 3.33 Å"}, "shortest_distances_of_other_pairs_Å": {"Ge–Ge": 3.13, "Na–Na": 3.63}, "lowest_mixture_of_other_formulas": [{"formula": "NaGeP", "space_group": "R3m", "share_of_atoms": 0.6, "formation_energy_eV_per_atom": -0.367, "structure_is_from": "OQMD"}, {"formula": "NaP", "space_group": "P2_1/c", "share_of_atoms": 0.4, "formation_energy_eV_per_atom": -0.514, "structure_is_by_analogy": true}], "energy_above_that_mixture_meV_per_atom": 33}, "structure": {"cell": {"a": 6.568, "b": 11.237, "c": 6.258}, "sites": [["Na", "8j", 0.1408, 0.359, 0], ["Ge", "4a", 0, 0, 0.25], ["P", "8j", 0.1943, 0.1061, 0]], "relaxed_in": "r²SCAN", "before_relaxation": {"source": "a calculated one, made by putting other elements into a structure from the Materials Project or the Crystallography Open Database and relaxing it with the learned potential PET-OMat", "space_group": "Ibam", "cell": {"a": 6.661, "b": 11.238, "c": 6.347}, "sites": [["Na", "8j", 0.1375, 0.3588, 0], ["Ge", "4a", 0, 0, 0.25], ["P", "8j", 0.1947, 0.1053, 0]]}}, "notes_on_the_results": {"notes": ["Through its 5 P, Na shares edges with 7 Na and 2 Ge, and corners with 6 Na (Na–P–Na 89 to 166°) and 6 Ge. Through its 4 P, Ge shares edges with 4 Na and 2 Ge, and corners with 12 Na.", "The NaP in the mixture lies 4 meV per atom below a measured form, which is in space group P2_12_12_1 (COD 1528277).", "No moments survive from a start with parallel spins.", "The band gap is indirect, from a point near k = (0.55, 0, 0) to the zone-boundary point k = (0, 1, 0). The least direct gap lies at the zone-boundary point k = (0, 1, 0). Here k is in the reciprocal axes of the conventional cell.", "At its size, the gap in r²SCAN is typically 20 to 40% too narrow, by our tests, and can be under half the real one."]}, "run_times": {"relaxation_and_ground_state": ["The learned potential PET-MAD, first guess at the structure, which DFT may not use (10 atoms): 11 s on 4 vCPUs (Intel Xeon).", "r²SCAN single point, 2 runs (10 atoms): 9 s (48 k-points, spin-polarised) and 9 s (180 k-points) on 4 vCPUs (Intel Xeon).", "r²SCAN relaxation (10 atoms, 75 k-points, 5 steps): 11 s on 4 vCPUs (Intel Xeon).", "r²SCAN single point with band energies (10 atoms, 5×5×5 k-mesh, bands at 103 k-points): 9 s on 16 vCPUs (Intel Xeon).", "r²SCAN single point with band energies (10 atoms, 5×5×5 k-mesh, bands at 11 k-points): 12 s on 4 vCPUs (Intel Xeon).", "Together these used 5.9 vCPU-minutes."]}}